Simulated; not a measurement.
{"formula": "BiZr4Te3", "space_group": "Pmmn", "property": "one free layer's structure and bands, and the energy to peel it off the crystal", "method": {"name": "r²SCAN+rVV10", "program": "dft", "known_error": "In our tests its exfoliation energies lay within the wide scatter of measurements for three crystals and 35% under the one measurement for a fourth, and of gapless layers only graphene has been compared, whose work function it put 0.3 eV too low."}, "notes": ["The layer's values leave out spin–orbit coupling.", "The layer was relaxed with about 14 Å of vacuum between its images, keeping its symmetry, and wasn't tested for distortions or unstable vibrations. Its cell is converged to about 0.3% by its stress, with any steps made between relaxations in fixed cells.", "The space group and the ground state are the bulk crystal's, as are the sizes of the errors in the later notes, though their warnings about the method hold for the layer too."], "caution": "Some of these results are doubtful; see the notes after them.", "values": {"exfoliation_energy_meV_per_Å2": 31.0, "exfoliation_energy_meV_per_atom": 111, "layer_band_gap_eV": 0.0, "layer_states_at_fermi_level_per_eV_per_atom": 0.55, "layer_work_function_eV": 3.87, "layer_magnetic_order": "none", "layer_thickness_between_outermost_nuclei_Å": 4.56, "layer_strain_when_freed_percent": {"least": -0.4, "greatest": -0.3}, "layer_spacing_in_the_crystal_Å": 7.15, "shortest_contact_between_layers_Å": 3.84}, "structure": {"free_layer": {"layer_group_in_its_standard_setting": "pmmn", "cell": {"a": 5.345, "b": 10.693, "gamma": 90.0}, "columns": ["element", "x", "y", "height_Å"], "atoms": [["Bi", 0.25, 0.75, -2.281], ["Bi", 0.75, 0.25, 2.281], ["Zr", 0.25, 0.0002, -0.892], ["Zr", 0.25, 0.4998, -0.892], ["Zr", 0.75, 0.25, -0.876], ["Zr", 0.75, 0.75, -0.869], ["Zr", 0.25, 0.25, 0.869], ["Zr", 0.25, 0.75, 0.876], ["Zr", 0.75, 0.5002, 0.892], ["Zr", 0.75, 0.9998, 0.892], ["Te", 0.25, 0.25, -2.171], ["Te", 0.75, 0.5001, -2.128], ["Te", 0.75, 0.9999, -2.128], ["Te", 0.25, 0.0001, 2.128], ["Te", 0.25, 0.4999, 2.128], ["Te", 0.75, 0.75, 2.171]], "relaxed_in": "r²SCAN+rVV10"}, "bulk_crystal": {"origin_choice": 2, "cell": {"a": 5.364, "b": 10.728, "c": 7.151}, "sites": [["Bi", "2a", 0.25, 0.25, 0.1851], ["Zr", "2a", 0.25, 0.25, 0.6286], ["Zr", "2b", 0.25, 0.75, 0.6242], ["Zr", "4e", 0.25, 0.5006, 0.3719], ["Te", "2b", 0.25, 0.75, 0.1997], ["Te", "4e", 0.25, 0.5006, 0.7965]], "relaxed_in": "r²SCAN+rVV10", "starting_structure": "a calculated one from the Alexandria database"}}, "ground_state": {"method": "r²SCAN+rVV10", "program": "dft", "energy_above_hull_meV_per_atom": 31, "magnetic_order": "none"}, "notes_on_the_results": {"notes": ["The shortest contact between the crystal's layers is Bi–Te, which may be partly a chemical bond, unlike those in the van der Waals crystals of our tests."]}, "run_times": {"this_property": ["r²SCAN+rVV10 single point, 10 runs (16 atoms): from 15 s (66 k-points, cell with vacuum) to 1.8 min (66 k-points, spin-polarised, cell with vacuum) on 16 vCPUs, summing to 9.7 min.", "r²SCAN+rVV10 relaxation in a fixed cell, 4 runs (16 atoms, 66 k-points, cell with vacuum, 5 steps): 25 to 44 s each on 16 vCPUs (Intel Xeon), summing to 2.3 min.", "r²SCAN+rVV10 single point with band energies (16 atoms, 66 k-points, bands at 78 k-points, cell with vacuum): 60 s on 16 vCPUs (Intel Xeon).", "Together these used 3.5 vCPU-hours."]}}